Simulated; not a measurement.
{"formula": "LuPtIn", "space_group": "P-62m", "property": "electron–phonon coupling and superconductivity", "method": {"name": "Harmonic phonons and their coupling to the electrons by linear response in r²SCAN, without spin–orbit coupling, and then the isotropic Eliashberg equations, with an assumed μ* of 0.13, the conventional value (arXiv:cond-mat/9604124), which we take at the phonons' root mean square energy", "program": "dft", "known_error": "In our tests on 39 superconductors it gave 0.3 to 5.5 times the measured transition temperature, and typically 1.3 times, on 20 its λ was typically 1.5 times the value inferred from experiment, and a few metals that hardly superconduct, or don't, got transitions of up to 12 K."}, "notes": ["The mesh of phonons stands for a supercell 11 Å wide. The electrons' smearing of 0.4 eV, with which the phonons were calculated, can hide a weak charge-density wave. For the sums over the Fermi surface, the phonons and their coupling were interpolated onto a much denser mesh.", "Spin–orbit coupling is left out, which may matter with Pt.", "Our own script gets the gap at 0 K, which is Δ and not 2Δ, from the isotropic transition by Mitrović's fit, the coherence length from that gap, and the penetration depth from λ and the plasma energy, as means over directions for a crystal without defects."], "caution": "Some of these results are doubtful; see the notes after them.", "structure": {"cell": {"a": 7.573, "c": 3.762}, "sites": [["Lu", "3f", 0.404, 0, 0], ["Pt", "1a", 0, 0, 0], ["Pt", "2d", "1/3", "2/3", 0.5], ["In", "3g", 0.7365, 0, 0.5]], "relaxed_in": "r²SCAN", "starting_structure": "a calculated one from the Materials Project"}, "values": {"electron_phonon_coupling_lambda": 0.51, "lambda_by_the_element_that_moves": {"Lu": 0.19, "Pt": 0.19, "In": 0.13}, "three_lowest_branches_share_of_lambda_percent": 25, "most_strongly_coupled_share_of_the_zone_that_gives_half_of_lambda_percent": 45, "superconducting_temperature_K": 0.82, "superconducting_temperature_at_other_mu_star_K": {"0.10": 1.4, "0.16": 0.43}, "superconducting_temperature_anisotropic_K": 0.9, "superconducting_temperature_by_mcmillans_formula_K": 0.94, "superconducting_temperature_by_allen_and_dynes_formula_K": 0.96, "superconducting_gap_meV": 0.12, "london_penetration_depth_nm": 58, "coherence_length_nm": 500, "sommerfeld_coefficient_with_phonon_enhancement_mJ_per_K2_per_mol_of_formula_units": 7.2, "states_of_both_spins_at_fermi_level_per_eV_per_atom": 0.67, "plasma_energy_eV": 4.2, "root_mean_square_fermi_speed_1e6_m_per_s": 0.45, "coupling_weighted_logarithmic_mean_phonon_energy_meV": 9.7, "coupling_weighted_root_mean_square_phonon_energy_meV": 12, "lambda_times_mean_square_phonon_energy_meV2": 68, "phonon_energy_below_which_half_of_lambda_lies_meV": 10, "highest_phonon_energy_meV": 24}, "ground_state": {"method": "r²SCAN", "program": "dft", "energy_above_hull_meV_per_atom": 0, "magnetic_order": "none"}, "notes_on_the_results": {"notes": ["The anisotropic transition temperature is from equations that let the gap vary over the Fermi surface, and follow the density of states away from the Fermi level. At a quarter of that temperature, the middle 90% of the states at the Fermi level have gaps of 0.099 to 0.157 meV, a spread of 43% of their mean. With a transition under 1 K, that spread is unsure, and isn't among the values.", "With an eighth of the points on the mesh for the Fermi surface, λ comes out within 1%, and the transition within 0.1 K. The full mesh's density of states is within 3% of the converged one. The phonons' own mesh wasn't refined. At q = (0, 0, 0.5) and q = (0.5, 0, 0.5) in the reciprocal axes of the cell that is given, where a distortion would double the primitive cell, the phonons are merely interpolated, so an instability there could be missed."]}, "run_times": {"this_property": ["r²SCAN single point, 2 runs (9 atoms): 10 s (54 k-points) and 32 s (637 k-points) on 4 vCPUs (Intel Xeon).", "r²SCAN relaxation (9 atoms, 250 k-points, 7 steps): 59 s on 4 vCPUs (Intel Xeon).", "r²SCAN relaxation (9 atoms, 637 k-points, 5 steps): 17 s on 16 vCPUs (AMD EPYC).", "r²SCAN DFPT electron–phonon coupling with its ground state, Boltzmann resistivity and Eliashberg equations (9 atoms, 324 k-points, 12-point q-mesh, 6,144-point fine k- and q-mesh): 20 min on 60 vCPUs (Intel Xeon).", "Together these used 20 vCPU-hours."]}}